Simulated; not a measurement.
{"formula": "La2CeAu2Zn2Si4", "space_group": "Immm", "property": "orbital make-up of the electronic states", "method": {"name": "r²SCAN, with Löwdin's projections of the states", "program": "our DFT code", "known_error": "In our tests on 61 crystals, our DFT code and VASP agreed within 0.05 eV on a centre and 1 point on a share nine times in ten, but another choice of orbitals often changes a share by 10 to 60% of itself, and typically moves a centre by 0.1 eV, or by 0.3 for an early metal's d and 0.7 for a metal's p."}, "notes": ["Our DFT code projects the states on free atoms' orbitals, made orthogonal by Löwdin's method, and our own script averages over energy, so counts and shares are approximate.", "The values leave out spin–orbit coupling.", "The remaining notes are on the crystal's structure and ground state.", "r²SCAN leaves the 4f electron of trivalent Ce at the Fermi level, which can make an insulator a metal. A partly filled 4f shell has several states in r²SCAN, and a calculation can end in one that is up to 0.1 eV per atom above the lowest.", "r²SCAN can give a metal moments that are too large, or that the real one lacks, and can choose the wrong order."], "caution": "The crystal's structure or ground state is in some doubt; see the notes after the results.", "structure": {"cell": {"a": 4.277, "b": 4.295, "c": 25.04}, "sites": [["La", "4i", 0, 0, 0.3518], ["Ce", "2b", 0, 0.5, 0.5], ["Au", "4i", 0, 0, 0.0954], ["Zn", "4j", 0.5, 0, 0.2499], ["Si", "4i", 0, 0, 0.1945], ["Si", "4j", 0.5, 0, 0.4527]], "relaxed_in": "r²SCAN", "starting_structure": "a calculated one from the Open Quantum Materials Database"}, "values": {"filled_shells": null, "shares_at_the_fermi_level_percent": null}, "ground_state": {"method": "r²SCAN", "program": "our DFT code", "energy_above_hull_meV_per_atom": 1, "magnetic_order": "ferromagnetic", "kind_of_order_is_decided_in_this_method": false}, "notes_on_the_results": {"notes": ["A run for this analysis departs from the ground state's: a moment differs by 2.25 μB. So one of the two isn't converged, or they are in different states. For that reason its figures, which follow, don't count as the crystal's values. Filled states per atom, of the shells that this analysis covers, with their centre, and in brackets their mean energies around the 10% and the 90% mark: La 5d, 2.3 electrons at −2.89 eV (−7.82 to −0.44); La 4f, 0.2 electrons at −2.04 eV (−5.94 to −0.30); Ce 5d, 2.2 electrons at −2.50 eV (−7.50 to −0.32); Ce 4f, 1.1 electrons at −0.38 eV (−1.77 to −0.20); Au 5d, 9.5 electrons at −5.66 eV (−6.80 to −4.24); Zn 3d, 9.9 electrons at −7.96 eV (−8.35 to −7.65); Si 3p, 3.3 electrons at −3.15 eV (−6.75 to −0.97). Energies are from the Fermi level, and states are counted down to −12 eV, or −17 for La 5d, Ce 5d, Zn 3d and Si 3p. A shell may have gaps between its marks, and a little weight in a distant band can pull either one far out. The d shells of La and Ce are wide enough to take in part of their neighbours' states, so their counts can be too high. The f shell of La is empty in the free atom, so what is counted in it is mixed in from other states, and depends much on the projection.", "A run for this analysis departs from the ground state's: a moment differs by 2.25 μB. So one of the two isn't converged, or they are in different states. For that reason its figures, which follow, don't count as the crystal's values. States at the Fermi level, per eV and per atom of each element: La 5d 0.752, La 4f 0.072, Ce 5d 0.720, Ce 4f 0.360, Au 5d 0.087, Zn 3d 0.014 and Si 3p 0.206. So the states there are 34% La 5d, 3% La 4f, 16% Ce 5d, 8% Ce 4f, 4% Au 5d, 1% Zn 3d, 19% Si 3p and 15% in other orbitals. The d shells of La and Ce are wide enough to take in part of their neighbours' states, so their shares can be too high. The f shell of La is empty in the free atom, so its share depends much on the projection. All the states, of both spins, per eV and atom: 0.403 at the Fermi level. Below it they average 0.484 over 0.3 eV and 0.466 over 1.5 eV, and above it 0.581 and 0.834. Within 1.5 eV of the Fermi level, and averaged over about 0.1 eV, that density is highest (2.08) at the upper end of that range. It is lowest (0.35) at −0.55 eV.", "The remaining notes are on the crystal's structure and ground state.", "The magnetic order is undecided, since the lowest states are too close to rank with confidence."]}, "run_times": {"this_property": ["Our DFT code, r²SCAN single point with density of states (22 atoms, 405 k-points, 2,048-point k-mesh for the density of states, spin-polarised): 12 min on 16 vCPUs (AMD EPYC).", "Our DFT code, r²SCAN single point with density of states (22 atoms, 1,183 k-points, 2,048-point k-mesh for the density of states, spin-polarised): 20 min on 32 vCPUs (Intel Xeon).", "Together these used 14 vCPU-hours."]}}